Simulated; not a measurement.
{"formula": "RbZn4(BO3)3", "space_group": "P2/c", "property": "point defect", "of": {"defect": "N on O's site", "site": ["O", "4g", 0.2737, 0.2956, 0.0378]}, "method": {"name": "r²SCAN supercell at one k-point, searched from several starting structures in PBEsol, corrected for its size, and set against HSE06's band edges", "program": "VASP 6.6.1, with our DFT code for the band edges and the permittivity, and pydefect 0.10.1 for the correction", "known_error": "Twenty-four acceptors' levels were 0.26 eV from measured ones on average, and mostly too deep; formation energies were 0.5 eV off for Schottky and Frenkel pairs, nearly all in halides, and a like calculation of neutral oxygen vacancies was 0.8 eV off."}, "notes": ["The remaining notes are on the crystal's structure and ground state.", "The gap in r²SCAN is typically 20 to 30% too narrow, by our tests."], "caution": "Some of these results are doubtful; see the notes after them.", "structure": {"cell": {"a": 6.854, "b": 5, "c": 12.696, "beta": 92.46}, "sites": [["Rb", "2e", 0, 0.2289, 0.25], ["Zn", "4g", 0.209, 0.3348, 0.5609], ["Zn", "4g", 0.487, 0.1494, 0.1246], ["B", "2f", 0.5, 0.6538, 0.25], ["B", "4g", 0.1897, 0.1531, 0.9535], ["O", "2f", 0.5, 0.3773, 0.25], ["O", "4g", 0.0436, 0.2525, 0.8914], ["O", "4g", 0.2628, 0.1057, 0.4381], ["O", "4g", 0.2737, 0.2956, 0.0378], ["O", "4g", 0.4065, 0.2087, 0.669]], "relaxed_in": "r²SCAN", "starting_structure": "a measured one from the Crystallography Open Database"}, "values": {"host_band_gap_eV": 4.76, "stable_charges": [1, 0, -1], "transition_levels": [{"charges": "+1/0", "above_valence_band_eV": 0.78, "below_conduction_band_eV": 3.98}, {"charges": "0/-1", "above_valence_band_eV": 2.26, "below_conduction_band_eV": 2.51}], "formation_energy_with_fermi_level_at_valence_band_top_eV": {"+1": 1.64, "0": 2.42, "-1": 4.67}, "formation_energy_with_fermi_level_in_mid_gap_eV": 2.29, "growth_for_these_energies": {"favours_the_defect": "most", "chemical_potentials_from_elements_at_0_K_eV": {"N": -1.03, "O": -3.27}, "in_equilibrium_with": ["N₂ gas at 1000 K and 1 bar", "elemental Zn", "solid ZnO from the Materials Project"]}, "unpaired_electrons": {"+1": 2, "0": 1, "-1": 0}, "capture_of_a_carrier": {"charge_before": 0, "captures": "electron", "zero_phonon_line_eV": 2.51, "relaxation_energy_eV": 1.01, "mean_phonon_energy_meV": 94, "huang_rhys_factor": 10.7, "classical_barrier_to_nonradiative_capture_eV": 0.56, "emission_peak_if_radiative_eV": 1.5, "emission_width_at_300_K_eV": 0.74}}, "ground_state": {"method": "r²SCAN", "program": "our DFT code", "energy_above_hull_meV_per_atom": 4, "magnetic_order": "none"}, "notes_on_the_results": {"notes": ["Charges from +1 to −1 were calculated, in a supercell of 68 atoms whose images lie 8.5 Å apart. There, at one mean-value k-point, away from Γ, VASP relaxed twelve defect structures with PBEsol, and then, with r²SCAN, the best at each charge that the defect held. A relaxation stops, often at its first step in the second functional, once it is predicted to gain under 4 meV more in the first or 8 meV in the second, and that gain is counted. One that runs out of steps may have up to 50 meV left. The size correction (after Kumagai and Oba) uses a static permittivity of 6.7 to 8.2 by axis. Of three sites it is on the one that is lowest at a charge of −1, by 0.11 and 1.03 eV in PBEsol. Its other charges were started only there, and on another site its levels may differ. Of the five sites that O has, only three were calculated.", "Aligned by the mean electrostatic potential, HSE06's valence-band top lies 0.91 eV below r²SCAN's, and its conduction-band bottom 0.41 eV above r²SCAN's, whose gap is 3.44 eV with the supercell's settings. Unless it is said below, a deep level stays put while those edges move, so its depth changes by that edge's shift.", "At a charge of −1, it has 1 B at 1.40 Å and 2 Zn at 1.88 Å, where O had 1 B at 1.39 Å and 2 Zn at 1.93 Å. At a charge of 0, with one unpaired electron and 70% of the atoms' spin on one N, it has 1 B at 1.47 Å and 2 Zn at 1.92 Å, where O had 1 B at 1.39 Å and 2 Zn at 1.93 Å. At a charge of +1, with two unpaired electrons and 45% of the atoms' spin on one N, it has 1 B at 1.48 Å and 2 Zn at 1.95 to 1.97 Å, where O had 1 B at 1.39 Å and 2 Zn at 1.93 Å.", "These energies put the crystal 4 meV per atom above its competing phases of other formulas, which is within the functional's error, so it is taken as level with them, which narrows the chemical potentials' range or fixes them.", "At a charge of 0 the defect can capture an electron from the conduction-band bottom, which frees 2.51 eV. The atoms then move, by 2.9 amu^½ Å in mass-weighted distance, and give 1.01 eV to phonons, so the emission peaks at 1.50 eV. Of that relaxation, 0.42 eV is the correction for the cell's size, mostly for the ions' polarisation beyond it. The motion and its forces are only those within the cell. By the forces that set off that motion, the phonons' mean energy is 94 meV, and so the Huang–Rhys factor is 11. That makes the band 0.73 eV wide at half its height in the cold, and 0.74 eV at 300 K. The two states' parabolas cross 0.56 eV up, which is the classical barrier to capture without light. Any error in HSE06's gap passes into these energies. Stiff modes rule the phonons' mean energy, so the Huang–Rhys factor is a lower bound. In our tests in GaN, this method's emission peaks were 0.15 to 0.9 eV too low.", "N₂ and O₂ are taken as no richer than at 1000 K and 1 bar, and all else is at 0 K. With the Fermi level less than 0.09 eV below the conduction-band bottom its energy is below zero, so it would form until it had pushed the Fermi level back.", "The level (+1/0) lies inside r²SCAN's own valence band, and would leave the gap if it moved with that edge to HSE06's. By this method, the last hole at a charge of +1 is bound hardly more deeply, if at all, than one that traps itself in the perfect crystal, which gains 0.70 eV with its self-interaction avoided. So it may belong or pass to the host, and that charge may not be stable. Each charge's spin was chosen at a k-point that splits degenerate levels, and in PBEsol unless another came close there, so a higher one may be the true one. Only the nearest neighbours are listed, so longer bonds may be left out. HSE06 often makes so wide a gap too narrow, by a few tenths of an eV or, in the widest, by over 2 eV, so levels may lie further from one edge or both than is given, and one just inside the true gap may be missed. The edges' error also passes into the formation energies of charged states, and of those with a shallow or localised carrier."]}, "run_times": {"this_property": ["Our DFT code, r²SCAN single point (34 atoms, 24 k-points): 45 s on 4 vCPUs (Intel Xeon).", "Our DFT code, HSE06 single point with band energies (34 atoms, 18 k-points, bands at 1 k-point): 2.6 min on 16 vCPUs (Intel Xeon).", "Our DFT code, r²SCAN single point with band energies (34 atoms, 50 k-points, bands at 4 k-points): 18 s on 16 vCPUs (Intel Xeon).", "Our DFT code, r²SCAN DFPT Γ-point phonons, permittivity and Born charges with their ground state (34 atoms, 24 k-points, further k-points of its own for the field's response): 3.3 min on 16 vCPUs (Intel Xeon).", "pydefect, finite-size charge corrections, 13 runs: 2 to 3 s each on 4 vCPUs (AMD EPYC), summing to 33 s.", "Its runs, timed or not, include those on the perfect crystal, and any on an element, but not those behind its hull of competing phases."]}}